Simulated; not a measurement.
{"formula": "Pr2NpO6", "space_group": "Pnnm", "property": "band gap", "method": {"name": "HSE06, without phonons or spin–orbit coupling", "program": "our DFT code", "known_error": "We have no test on such magnets, and in our tests on four magnetic dioxides of actinides HSE06 missed the measured gap by 0.3 eV on average."}, "notes": ["The least direct gap is taken within one spin.", "Real 4f levels can lie within the gap, and absorb light below it.", "Spin–orbit coupling, which is left out, splits a partly filled f shell, and may change this gap markedly.", "Coordinates of k are in the reciprocal axes of the conventional cell.", "The remaining notes are on the crystal's structure and ground state.", "Pr is calculated as trivalent, with its 4f electrons held in the core, so their moment and levels are left out. Its PAW file is pslibrary's, regenerated with an added f projector that was set by agreement with VASP.", "Pr's filled 4f level can really lie above the anions' bands, and narrow the gap greatly. Pr₂O₃'s measured optical gap is 3.9 eV (quoted by Boust et al., arXiv:2110.00400), while in our test HSE06 gave 5.3 with Pr's 4f shell frozen.", "A partly filled 5f shell has several states in r²SCAN, and a calculation can end in one that is up to 0.1 eV per atom above the lowest, with another gap and another ranking of the magnetic orders.", "The ground state's moments on neptunium are the spins alone, without the orbital moments that spin–orbit coupling brings. The real moments on neptunium, and their order, may be quite different, or they may vanish.", "r²SCAN puts the filled 5f levels of neptunium too high and the empty ones too low, so the real gap may be much wider than r²SCAN's, as it was by 1.5 to 2 eV in our tests of three dioxides.", "The ground state's values with spin–orbit coupling are our DFT code's without it, plus the changes that VASP finds in r²SCAN, since our DFT code can't add it with our PAW files that hold 4f electrons in the core.", "r²SCAN can choose the wrong magnetic order, or give one to a crystal that really has none."], "caution": "The crystal's structure or ground state is in some doubt; see the notes after the results.", "structure": {"cell": {"a": 5.859, "b": 5.909, "c": 9.484}, "sites": [["Pr", "4e", 0, 0, 0.2099], ["Np", "2c", 0, 0.5, 0], ["O", "4g", 0.1642, 0.2044, 0], ["O", "8h", 0.1984, 0.6505, 0.1589]], "relaxed_in": "r²SCAN", "starting_structure": "a calculated one from the Alexandria database"}, "values": {"band_gap_eV": 4.08, "gap_type": "indirect", "valence_top_at": "zone-boundary point k = (0, 0.5, 0)", "conduction_bottom_at": "Γ", "least_direct_gap_eV": 4.13, "least_direct_gap_at": "Γ", "band_gap_with_spin_orbit_eV": null}, "ground_state": {"method": "r²SCAN", "program": "our DFT code", "energy_above_hull_meV_per_atom": 15, "band_gap_eV": 2.06, "band_gap_with_spin_orbit_eV": 1.83, "magnetic_order_without_4f_moments": "ferromagnetic", "kind_of_order_is_decided_in_this_method": false}, "notes_on_the_results": {"notes": ["Both edges belong to the majority spin.", "HSE06 with spin–orbit coupling isn't set up here for magnets. The change that the coupling makes in VASP's r²SCAN would leave a gap of 3.85 eV, but what it does to this partly filled shell there needn't hold in HSE06.", "The remaining notes are on the crystal's structure and ground state.", "The magnetic order is undecided, since the lowest states are too close to rank with confidence.", "The ground state's band edges weren't searched for again with spin–orbit coupling, so its gap with that may be too wide."]}, "run_times": {"this_property": ["Our DFT code, HSE06 single point with band energies, 2 runs (18 atoms, 24 k-points, bands at 5 k-points, spin-polarised): 7.5 to 10 min each on 16 vCPUs (Intel Xeon).", "Our DFT code, PBEsol+U single point, 2 runs (18 atoms, 8 k-points, spin-polarised): 24 to 34 s each on 4 vCPUs (Intel Xeon).", "Our DFT code, PBEsol+U search for the lowest filling of the orbitals (18 atoms, 8 k-points, spin-polarised, light settings): 4.8 min on 4 vCPUs (Intel Xeon).", "Together these used 5.0 vCPU-hours."]}}